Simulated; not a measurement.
{"formula": "Y2Cu4InGa3", "space_group": "P-4m2", "property": "Bader charges", "method": {"name": "r²SCAN, with Bader's analysis of the density", "program": "our DFT code", "known_error": "In our tests on over 100 crystals, our DFT code's and VASP's mean charges of an element differed by 0.01 e in the median, and by about 0.3 e at most, in perchlorates, where our DFT code's match a calculation with all the electrons."}, "notes": ["Sites are numbered by element in the order of the structure's list, and are given only where an element's atoms differ by 0.05 e or more.", "A Bader charge is not an oxidation state: in a salt it's usually smaller, and in an alloy it also counts how the atoms share the space.", "Our own script averages the atoms' charges, and gives any maximum of the density on a bond between two like atoms of a non-metal or metalloid to those atoms.", "Electrons between the atoms, as in an electride, count as an atom's unless the density has a maximum there."], "values": {"mean_charges_e": {"Y": 1.73, "Cu": -0.61, "In": -0.06, "Ga": -0.33}, "charges_of_unlike_sites_e": {"Cu1": -0.49, "Cu2": -0.49, "Cu3": -0.72, "Ga1": -0.23, "Ga2": -0.38}, "mean_basin_volumes_Å3": {"Y": 16.3, "Cu": 16.9, "In": 20.9, "Ga": 18.3}}, "structure": {"cell": {"a": 4.152, "c": 10.197}, "sites": [["Y", "2g", 0, 0.5, 0.2354], ["Cu", "1a", 0, 0, 0], ["Cu", "1b", 0.5, 0.5, 0], ["Cu", "2g", 0, 0.5, 0.6469], ["In", "1c", 0.5, 0.5, 0.5], ["Ga", "1d", 0, 0, 0.5], ["Ga", "2g", 0, 0.5, 0.8772]], "relaxed_in": "r²SCAN", "starting_structure": "a calculated one from the Alexandria database"}, "ground_state": {"method": "r²SCAN", "program": "our DFT code", "energy_above_hull_meV_per_atom": 24, "magnetic_order": "none"}, "run_times": {"this_property": ["Our DFT code, r²SCAN single point with Bader charges (10 atoms, 486 k-points): 50 s on 4 vCPUs (AMD EPYC)."]}}